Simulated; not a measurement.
{"formula": "CaPtBi", "space_group": "Pnma", "property": "electric field gradients and quadrupole couplings", "method": {"name": "r²SCAN", "program": "dft", "known_error": "These runs use's own PAW data, which differ from the ground state's."}, "notes": ["Spin–orbit coupling is left out, which can move the gradients at and beside Pt and Bi. In our tests it moved some heavy elements' by next to nothing, and Bi's in Bi₂Se₃ by over half.", "We haven't compared a gradient at Pt with measurement, so the known error doesn't cover it."], "caution": "Some of these results are doubtful; see the notes after them.", "values": {"sites": {"Ca": {"Vzz_1e21_V_per_m2": 0.3, "asymmetry": 0.76, "isotope": "43Ca", "quadrupole_coupling_size_MHz": 0.291, "highest_NQR_line_MHz": 0.059}, "Pt": {"Vzz_1e21_V_per_m2": 8.04, "asymmetry": 0.22}, "Bi": {"Vzz_1e21_V_per_m2": 21.5, "asymmetry": 0.04, "Vzz_axis": "at 80° to its shortest bond (to Pt)", "isotope": "209Bi", "quadrupole_coupling_size_MHz": 219, "highest_NQR_line_MHz": 36.5}}}, "structure": {"cell": {"a": 7.46, "b": 4.725, "c": 8.162}, "sites": [["Ca", "4c", 0.0093, 0.25, 0.1974], ["Pt", "4c", 0.2958, 0.25, 0.9154], ["Bi", "4c", 0.1848, 0.25, 0.5904]], "relaxed_in": "r²SCAN", "starting_structure": "a calculated one from the Open Quantum Materials Database"}, "ground_state": {"method": "r²SCAN", "program": "dft", "energy_above_hull_meV_per_atom": 0, "magnetic_order": "none"}, "notes_on_the_results": {"notes": ["The gradients are for atoms at rest. Vzz is the tensor's principal value of largest size. A coupling is the size of eQVzz/h, for the isotope's tabulated quadrupole moment Q (Stone, IAEA, INDC(NDS)-0833, 2021, and for Bi arXiv:2503.19488).", "Among the atoms of Bi, Vzz lies along 2 different directions.", "By Löwdin's projections in the DFT code, Bi's p orbital along the axis of Vzz holds 1.15 electrons, and the two across it 1.23 each on average. These counts move charge from anions to cations, so they compare only between sites with like neighbours, and to about 0.03 electron. In our tests an imbalance of under 0.2 electron followed the gradient poorly.", "The gradient at Pt is what is left of large parts that cancel.", "At Ca and Pt, a coarser mesh of k-points may change the gradient by up to a quarter, or by 0.04 × 10²¹ V/m² where it is small."]}, "run_times": {"this_property": ["r²SCAN single point with electric field gradients (12 atoms, 700 k-points): 1.7 min on 4 vCPUs (Intel Xeon).", "r²SCAN single point with electric field gradients on a coarser k-mesh as a check (12 atoms, 320 k-points): 31 s on 4 vCPUs (Intel Xeon).", "r²SCAN single point (12 atoms, 320 k-points): 17 s on 16 vCPUs (AMD EPYC).", "Together these used 14 vCPU-minutes."]}}